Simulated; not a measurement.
{"defect": "Si in place of In", "passivant": "H", "place": "3.7 Å into the bixbyite In₂O₃ from interface 1, bixbyite In₂O₃(001) under amorphous Al₂O₃", "stack": "amorphous Al₂O₃ on bixbyite In₂O₃(001)", "series": ["H beside an impurity on one In site of bixbyite In₂O₃ (at In38) in a stack of amorphous Al₂O₃ on bixbyite In₂O₃(001), by the impurity"], "model": "The clean cell has 230 atoms and is 10.2 × 10.2 Å in the plane. It repeats 15 Å of bixbyite In₂O₃ and 12 Å of amorphous Al₂O₃, with no vacuum. The periodic stack has 15 Å of bixbyite In₂O₃(001), at its own lattice, and 12 Å of amorphous Al₂O₃, with two abrupt interfaces and no hydrogen. The glass was melted and quenched between the crystal's faces, with springs to keep the crystal whole, on the learned potential NEP89, and then annealed on the learned potential PET-MAD, while a restraint kept the layers from polarising along the normal. This one was chosen from 8 that r²SCAN relaxed, by their energies, gaps, built-in fields and odd coordinations. r²SCAN aged it by keeping whichever of 140 local disturbances lowered it, and relaxed its atoms and its period. It is one model of many possible local structures. The disorder of so small a cell leaves a built-in field of about 0.5 V/nm in the film, in HSE06, which shifts its levels with depth.", "method": "Plane-wave PAW DFT in our DFT code, with waves that fade out about a cutoff of 510 eV and end at 561, the one k-point (¼, ¼, ¼) and 0.01 eV of Gaussian smearing. The meta-GGA r²SCAN and the screened hybrid HSE06 each relaxed all the atoms, at a fixed lattice. The learned potential PET-MAD, which knows no charge, relaxed 46 starts of the bare defect and 82 with the passivant, and proposed their forms. Rough neutral single points, and then the relaxed states' orbitals, suggested which charges could be stable with the Fermi level between about -0.2 and 2.9 eV on HSE06's scale below. No charge past ±4 was tried, nor past ±2 in a cell that differs from the clean one only by an O atom or an added H. r²SCAN relaxed the likeliest forms, and any that were built by rule, with the charge +1 or 0 when bare and +2 or 0 with the passivant. In each charge that the bare defect or the passivated one held, it also relaxed any new form among the lowest two that another learned potential found from those forms and 32 or more distortions. For the bare and the passivated defect that search had two rounds, whose starts and forms are counted together, repeats included. The second had more and other distortions, and handed up to twice as many forms to r²SCAN. HSE06 relaxed the lowest of them, and further starts. Each charge's lowest state was then solved again with a free spin and a search for lower electronic states. A charge counts only if it stays at the defect, and its periodic images are removed by this study's own solution of Komsa and Pasquarello's model for layered dielectrics. The single points are only of the charges that HSE06 holds. So small a cell can't show a shallow level. A layer's band edges are calculated apart, in the same functional on a k-mesh, and lined up by the potential at its inner atoms. They are the bulk material's, and lack a thin layer's confinement, though a monolayer's are those of the lone sheet. A crystal's have r²SCAN's shift from spin–orbit coupling, which nothing else has, and a glass's lie in the tails of its bands. No energy has vibrations or temperature.", "known_errors": "Against 10 measured activation energies of H₂'s reaction with dangling bonds and of the H's loss, with zero-point terms, HSE06 was 0.35 eV off on average (16% of their size). That missed our marks, but beat predicting no change between like cases. The others' mean misses were: HISS 0.36 eV (17%), r²SCAN 0.39 eV (18%). At the Si and Ge of a channel, its barriers counted from H₂ in the gas were on average 0.33 eV too low (21%), and its energies to free an H atom 0.48 eV too high (18%). Some of the measured barriers count from H₂ dissolved in the oxide, which could move that first error by 0.1 eV (6%) either way. Those are all in Si, SiGe, SiC or SiO₂, and no other material's, passivant's or step's energy was checked. r²SCAN's anharmonic X–H stretches were on average 2.6% from 12 measured ones, some of them on free surfaces. That failed our check, as it did no better between like cases than predicting no change. Against 10 measured levels of dangling bonds at Si and SiC under SiO₂, HSE06 was 0.58 eV off on average (28% of the gap). That failed our check, as it did no better between like cases than predicting no change. On Si its +1/0 levels were on average 0.31 eV too low (28%), and its 0/−1 levels 0.13 eV too high (12%). On SiC those of a C adatom over a second-layer C, which may not be the measured centre, were 2.01 eV too high (62%). Against 46 measured levels of main-group defects in bulk crystals, placed in the middle of such stacks' channels, HSE06 gave a value for 43, and was 0.13 eV off on average (7% of the gap). That missed our marks, but beat predicting no change between like cases. Against 24 measured levels of transition metals placed likewise, HSE06 was 0.18 eV off on average (13% of the gap). That passed our check. Against 9 measured levels in insulators, which are less surely assigned, HSE06 gave a value for 7, and was 0.54 eV off on average (8% of the insulator's calculated gap), mostly too low. That missed our marks, but beat predicting no change between like cases. Against 36 measured valence offsets at insulators, HSE06 was 0.73 eV off on average (36% of their size), mostly too low. That missed our marks, but beat predicting no change between like cases. HSE06's isotropic hyperfine couplings were a median of 22% from 9 measured ones. That missed our marks, but beat predicting no change between like cases. A 4×4 k-mesh moved r²SCAN's formation energies of seven defects by up to 0.03 eV (about 1%) in a stack on Si that is 12 Å wide, and a Si vacancy's by 0.18 eV (about 5%) in one of 11 Å. The search for forms had one round unless the method says two, and it can miss a lower one, above all in a glass. After one round, a harder search put some charge over 0.1 eV lower in r²SCAN in 18 of 70 random defects, by 0.55 eV on average (19% of those formation energies) and up to 1.3. After two, a third round did so in 8 of 50 others, by 0.47 eV on average (23% of those formation energies) and up to 1.0. A state with fewer than two unpaired electrons had our DFT code's light search for lower electronic states, and its standard one lowered none of 180 such states. In 139 defects, VASP's r²SCAN levels on the same structures differed by 0.02 eV on average (0.8% of the first layer's HSE06 gap). In 73 cases drawn at random, a wider search from another seed found a passivated form over 0.1 eV lower in r²SCAN for 21, by up to 3.44 eV (74% of its binding energy). In 69 cases, VASP's r²SCAN binding energy on the same structures differed by 0.03 eV on average (0.5%).", "notes": ["The lone interstitial: In HSE06's charge +1 it brings the new bond O84–H231.", "Bare: None of the other charges that were tried gave HSE06 a deep level in that range. This cell can't show a shallow level.", "With the passivant: Other charges were tried only in r²SCAN, which gave none that HSE06 took up. This cell can't show a shallow level.", "With the passivant: In charge +2 it lies 2.4 Å into the bixbyite In₂O₃ from interface 1, bixbyite In₂O₃(001) under amorphous Al₂O₃.", "The interstitial H that some binding energies count from isn't at the named place in every charge. In HSE06 its charge +1 lies 3.9 Å into the bixbyite In₂O₃."], "conventions": "Edges, levels and orbitals count from each functional's own valence edge of bixbyite In₂O₃, where that layer comes nearest to the bare defect, though a lone interstitial inside that layer counts from the edge at its own place. A built-in field makes that edge vary with depth, which moves any energy that changes the charge. A binding energy is what it takes to remove the passivant, and a reaction energy is negative where passivation gives energy off. An energy at an edge or at mid-gap has the Fermi level there in bixbyite In₂O₃, and each defect in its lowest held charge. Atoms keep their numbers in the clean stack, added ones follow those, and z runs across the layers. Each near atom is at its periodic image nearest the defect, so a bond may cross the cell's edge. An IAO charge is an atom's charge in our DFT code's intrinsic atomic orbitals.", "band_edges_eV": {"HSE06": {"bixbyite In₂O₃": {"valence": 0.0, "conduction": 2.6}, "amorphous Al₂O₃": {"valence": -0.14, "conduction": 5.3}}, "HISS": {"bixbyite In₂O₃": {"valence": 0.0, "conduction": 3.55}, "amorphous Al₂O₃": {"valence": -0.22, "conduction": 6.29}}, "TASK": {"bixbyite In₂O₃": {"valence": 0.0, "conduction": 2.67}, "amorphous Al₂O₃": {"valence": -0.09, "conduction": 6.03}}, "r²SCAN": {"bixbyite In₂O₃": {"valence": 0.0, "conduction": 1.67}, "amorphous Al₂O₃": {"valence": -0.02, "conduction": 4.35}}, "G₀W₀ from HSE06, in the bulk crystal, on HSE06's scale, with no like correction to the defect's levels": {"known_error": "G₀W₀'s edges aren't shown to be better than the hybrids'. It has no vertex terms or vibrations, its gap of Si is 1.41 eV, or 26% over the 1.12 measured at room temperature, and a start from r²SCAN made seven crystals' gaps 6 to 15% narrower.", "bixbyite In₂O₃": {"valence": -0.86, "conduction": 2.54}}}, "binding_energy_eV": {"against a free H atom": {"at the valence edge": {"HSE06": 5.34, "HISS": 5.94, "r²SCAN": 4.58}, "at mid-gap": {"HSE06": 4.04, "HISS": 4.17, "r²SCAN": 3.75}, "at the conduction edge": {"HSE06": 2.74, "HISS": 2.4, "r²SCAN": 2.91}}, "against interstitial H, as found at one place 7.3 Å into the bixbyite In₂O₃": {"at the valence edge, where HSE06 gives that the charge +1": {"HSE06": 0.28, "r²SCAN": 0.27}, "at mid-gap, where HSE06 gives that the charge +1": {"HSE06": 0.28, "r²SCAN": 0.27}, "at the conduction edge, where HSE06 gives that the charge +1": {"HSE06": 0.28, "r²SCAN": 0.27}}}, "reaction_energy_at_mid-gap_eV": {"exchanging atoms with H₂ molecules": {"HSE06": -1.78, "HISS": -1.91, "r²SCAN": -1.41}}, "effect on the gap of bixbyite In₂O₃": {"bare, it has the charge +1 across the gap, as a fixed charge or an ionised donor; with the passivant, it has the charge +2 across the gap, as a fixed charge or an ionised donor": ["HSE06", "HISS", "r²SCAN"]}, "lowest_held_charges_as_the_Fermi_level_rises_through_that_gap": {"bare": {"HSE06": ["+1"], "HISS": ["+1"], "TASK": ["+1"], "r²SCAN": ["+1"]}, "passivated": {"HSE06": ["+2"], "HISS": ["+2"], "r²SCAN": ["+2"]}}, "charge_transition_levels_eV": {"bare": "No deep level was found.", "passivated": "No deep level was found."}, "agreement_of_the_functionals": {"spread_of_the_binding_energy_at_mid-gap": "0.42 eV, or 10% of HSE06's binding energy", "all_give_the_reaction_with_the_elements_one_sign": true, "all_give_one_effect_on_the_gap": true}, "bare_at_mid-gap_in_HSE06": [{"charge": "+1", "net_spin_moment_mu_B": 0, "atoms": [{"atom": "Si231", "bonds_angstrom": {"O69": 1.673, "O82": 1.675, "O98": 1.677, "O87": 1.716}, "bond_angles_degrees": [101.9, 102.6, 105.9, 107.2, 112.3, 124.5], "iao_charge": 1.7}, {"atom": "In37", "bonds_angstrom": {"O103": 2.06, "O86": 2.143, "O81": 2.154, "O68": 2.174, "O97": 2.246}, "iao_charge": 1.22, "iao_charge_in_the_clean_stack": 1.22}, {"atom": "O69", "bonds_angstrom": {"Si231": 1.673, "In26": 2.437}, "bond_angles_degrees": [130.9], "iao_charge": -0.86, "iao_charge_in_the_clean_stack": -0.82}], "new_bonds_angstrom": {"O69–Si231": 1.67, "O82–Si231": 1.68, "O87–Si231": 1.72, "O98–Si231": 1.68}, "broken_bonds_angstrom": {"In37–O69": 2.53}, "largest_move_of_a_host_atom_angstrom": {"within 5 Å": 0.67, "beyond": 0.22}, "included_correction_for_periodic_images_eV": 0.08}], "passivated_in_HSE06": [{"charge": "+2", "net_spin_moment_mu_B": 0, "atoms": [{"atom": "Si231", "bonds_angstrom": {"O82": 1.663, "O69": 1.663, "O98": 1.677, "O87": 1.726}, "bond_angles_degrees": [100.6, 101.8, 105.5, 109.1, 116.6, 120.3], "iao_charge": 1.7}, {"atom": "H232", "bonds_angstrom": {"O103": 0.969}, "iao_charge": 0.38}, {"atom": "In26", "bonds_angstrom": {"O70": 2.091, "O58": 2.137, "O54": 2.169, "O53": 2.174, "O60": 2.193}, "iao_charge": 1.24, "iao_charge_in_the_clean_stack": 1.23}, {"atom": "O69", "bonds_angstrom": {"Si231": 1.663, "In37": 2.31}, "bond_angles_degrees": [126.7], "iao_charge": -0.87, "iao_charge_in_the_clean_stack": -0.82}, {"atom": "In30", "bonds_angstrom": {"O67": 2.056, "O56": 2.121, "O58": 2.144, "O81": 2.204, "O52": 2.21}, "iao_charge": 1.24, "iao_charge_in_the_clean_stack": 1.22}, {"atom": "In39", "bonds_angstrom": {"O83": 2.128, "O102": 2.134, "O100": 2.139, "O66": 2.152, "O70": 2.16}, "iao_charge": 1.24, "iao_charge_in_the_clean_stack": 1.23}, {"atom": "O87", "bonds_angstrom": {"Si231": 1.726, "In42": 2.191, "In46": 2.201}, "bond_angles_degrees": [101.9, 118.7, 128.2], "iao_charge": -0.82, "iao_charge_in_the_clean_stack": -0.8}], "new_bonds_angstrom": {"O69–Si231": 1.66, "O82–Si231": 1.66, "O87–Si231": 1.73, "O98–Si231": 1.68, "O103–H232": 0.97}, "broken_bonds_angstrom": {"In26–O69": 2.7, "In30–O69": 2.57, "In39–O87": 2.61}, "largest_move_of_a_host_atom_angstrom": {"within 5 Å": 0.73, "beyond": 0.11}, "included_correction_for_periodic_images_eV": 0.24, "near_atoms_angstrom": {"O103": [0.48, -0.76, 0.58], "Si231": [-1.05, 1.07, -1.31], "H232": [1.05, -1.07, 1.31], "O98": [-2.08, 0.26, -0.27], "O87": [-0.09, 2.1, -0.3], "O69": [0.14, 0.25, -2.12], "In42": [1.64, 1.23, 0.73], "In37": [1.49, -1.42, -1.27], "In43": [-1.37, -1.49, 1.33], "O86": [2.91, -0.03, -0.53], "O194": [2.64, 0.06, 2.12], "O81": [0.08, -2.68, -2.26], "O82": [-1.92, 2.18, -2.18], "O114": [-0.08, -2.8, 2.43], "O119": [0.44, -0.31, 3.69], "O67": [-2.32, -0.47, -2.91], "O97": [2.5, -2.83, 0.19], "In46": [-0.77, 3.61, 1.15], "O102": [2.88, 2.79, -0.01], "Al121": [1.92, 0.75, 3.63], "In30": [-0.76, -1.42, -3.86], "In45": [3.81, -1.4, 1.2], "O70": [2.47, 2.26, -2.69], "In39": [1.59, 3.76, -1.41], "In26": [1.53, 1.21, -4.23], "Al147": [0.8, -2.07, 4.1], "O100": [0.54, 4.98, 0.0], "O58": [0.1, -0.02, -5.24], "O66": [0.19, 4.69, -2.76], "O53": [2.82, -0.41, -4.9], "O54": [0.2, 2.74, -5.0], "O52": [0.53, -2.79, -5.02], "O56": [-2.22, -2.42, -5.02], "O83": [2.97, 5.06, -2.37], "O60": [2.96, 2.35, -5.44]}}], "hydrogen's_vibrations_in_r²SCAN": {"charge": "+2", "stretches_with_only_that_bond's_atoms_moving_per_cm": [{"bond": "O103–H232", "length_angstrom": 0.973, "with_H": {"harmonic": 3623, "anharmonic_fundamental": 3434}, "with_D": {"harmonic": 2637, "anharmonic_fundamental": 2537}}], "harmonic_modes_of_its_H_with_all_other_atoms_held_per_cm": [729, 976, 3519], "their_zero_point_energy_eV": {"H": 0.324, "D": 0.229}}, "higher_forms_with_the_passivant": {"charge +2": {"HSE06": [{"eV_higher": 0.16, "net_spin_moment_mu_B": 0, "new_bonds_angstrom": {"In46–O117": 2.22, "O67–H232": 0.98, "O69–Si231": 1.67, "O82–Si231": 1.68, "O87–Si231": 1.67, "O98–Si231": 1.67}, "broken_bonds_angstrom": {"In26–O69": 2.53, "In37–O69": 2.65, "In43–O98": 2.6, "O117–Al121": 2.56}}], "r²SCAN": [{"eV_higher": 0.15, "net_spin_moment_mu_B": 0, "new_bonds_angstrom": {"In46–O117": 2.22, "O67–H232": 0.98, "O69–Si231": 1.67, "O82–Si231": 1.68, "O87–Si231": 1.67, "O98–Si231": 1.68}, "broken_bonds_angstrom": {"In26–O69": 2.51, "In37–O69": 2.62, "In43–O98": 2.6, "O117–Al121": 2.56}}, {"eV_higher": 0.41, "net_spin_moment_mu_B": 0, "new_bonds_angstrom": {"In46–O117": 2.25, "O69–Si231": 1.67, "O82–Si231": 1.64, "O87–Si231": 1.72, "O98–Si231": 1.67, "O103–H232": 0.99}, "broken_bonds_angstrom": {"In33–O98": 2.61, "In43–O98": 2.8, "O117–Al121": 2.55}}, {"eV_higher": 0.45, "net_spin_moment_mu_B": 0, "new_bonds_angstrom": {"O69–Si231": 1.67, "O82–Si231": 1.64, "O87–Si231": 1.73, "O98–Si231": 1.67, "O103–H232": 0.99}, "broken_bonds_angstrom": {"In30–O69": 2.54, "In33–O98": 2.57, "In37–O69": 2.51, "In43–O98": 2.83}}, {"eV_higher": 0.58, "net_spin_moment_mu_B": 0, "new_bonds_angstrom": {"O67–Si231": 1.94, "O69–Si231": 1.78, "O69–H232": 0.98, "O82–Si231": 1.68, "O87–Si231": 1.79, "O98–Si231": 1.69}, "broken_bonds_angstrom": {"In26–O69": 2.56, "In30–O69": 2.69, "In37–O69": 2.77, "In39–O87": 2.65, "In43–O98": 2.59}}, {"eV_higher": 0.61, "net_spin_moment_mu_B": 0, "new_bonds_angstrom": {"O67–H232": 1.01, "O69–Si231": 1.65, "O82–Si231": 1.67, "O87–Si231": 1.66, "O98–Si231": 1.67}, "broken_bonds_angstrom": {"In26–O69": 2.56, "In30–O69": 2.79, "In37–O69": 2.74, "In43–O98": 2.63}}, {"eV_higher": 0.69, "net_spin_moment_mu_B": 0, "new_bonds_angstrom": {"In46–O117": 2.21, "O69–Si231": 1.65, "O82–Si231": 1.65, "O87–Si231": 1.68, "O98–Si231": 1.71, "O98–H232": 1.01}, "broken_bonds_angstrom": {"In33–O98": 2.74, "In43–O98": 2.72, "In44–O99": 2.93, "In47–O98": 2.66, "O117–Al121": 2.56}}]}}, "charges_tried_and_not_held_with_the_passivant": {"r²SCAN": {"0": "an electron lay in the stack's own empty states, wholly or in part"}}, "run_times": ["r²SCAN relaxation in our DFT code, 52 runs (230 to 231 atoms): 50 to 1,085 s each on 16 vCPUs (AMD EPYC, Intel Xeon, Intel Xeon 6975P-C, Intel Xeon Platinum 8488C).", "search of the defect's forms with the learned potential PET-MAD, 6 runs (230 to 231 atoms): 143 to 394 s each on 16 vCPUs (AMD EPYC, Intel Xeon).", "r²SCAN single point with a search for lower states in our DFT code, 7 runs (230 to 231 atoms): 100 to 210 s each on 16 vCPUs (AMD EPYC, Intel Xeon, Intel Xeon 6975P-C).", "r²SCAN rough single points on the proposed forms in our DFT code, 14 runs (230 to 231 atoms): 50 to 166 s each on 16 vCPUs (AMD EPYC, Intel Xeon, Intel Xeon 6975P-C).", "relaxations with a learned potential, and not DFT, 11 runs (230 to 231 atoms): 6 to 20 s each on one shared H100.", "HSE06 relaxation in our DFT code, 5 runs (230 to 231 atoms): 186 to 1,063 s each on 16 vCPUs (AMD EPYC, AMD EPYC 9755, Intel Xeon 6975P-C).", "HSE06 single point with a search for lower states in our DFT code, 3 runs (230 to 231 atoms): 371 to 853 s each on 32 vCPUs (AMD EPYC, Intel Xeon).", "HISS single point with a search for lower states in our DFT code, 3 runs (230 to 231 atoms): 462 to 1,079 s each on 32 vCPUs (AMD EPYC, AMD EPYC 9755, Intel Xeon).", "TASK single point with a search for lower states in our DFT code, 2 runs (230 atoms): 94 to 231 s each on 16 vCPUs (AMD EPYC, Intel Xeon).", "r²SCAN displacements of hydrogen in our DFT code (231 atoms): 951 s on 16 vCPUs (Intel Xeon).", "HSE06 relaxation in our DFT code, 5 runs (231 atoms): 11 to 20 s each on one H200.", "HSE06 single point with a search for lower states in our DFT code, 3 runs (231 atoms): 27 to 30 s each on one H200."]}